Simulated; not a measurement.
{"film": "amorphous Ta₃N₅", "guest": "Ga", "method": "Plane-wave PAW DFT in our DFT code, at Γ, in fixed periodic cells with one added atom of the guest. Many starts were proposed by a learned potential, and r²SCAN found every structure here, with a cutoff of 330 eV, coarse grids and a held total spin. Energies are single points at those structures, with a free spin and the program's search for lower electronic states, in r²SCAN, r²SCAN+rVV10 and PBEsol at 570 eV, and in HSE06 and DD-PBE0 at 510 eV. (The cutoffs are smooth, and the program's warnings quote their upper ends, 10% higher.) Another method may prefer another site, spin or path than r²SCAN's. DD-PBE0 is PBE0 with 1/ε∞ of exact exchange, here 0.11. A full shell with a wide gap was tested for a magnetic state only in r²SCAN. There is no spin–orbit coupling, and no thermal or zero-point term. A cell's highest filled and lowest empty Kohn–Sham levels are given where they lie at the guest, shifted for its images, which can put them outside the gap.", "cells": "The film is modelled by 5 periodic cells, with no surface, which were chosen from 8 for a low energy and a wide gap. They were quenched from the melt, with springs to keep hot anions from pairing: 3 by the learned potential NEP89, under 1 GPa, at a median of about 40 K/ps and 2 by the learned potential PET-MAD-S 1.6 at a median of about 300 K/ps. The learned potential PET-MAD-S 1.6 then annealed each briefly and kept whichever of 230 or more local disturbances lowered it, and r²SCAN+rVV10 relaxed it to zero stress. This record uses 2 of them.", "check_against_measurements": "We found no measured energy of solution or charge level to check these against. Ten ions' bonds in silica, two silicate glasses and As₂Se₃ were a mean of 3.7% from those in X-ray absorption, and mostly too long, which missed our mark of 3%. The measured ions have compensating charges nearby, which these lack, and six are in a glass of another composition.", "known_errors": "Cells scatter by a median 0.14 eV, and in 10 trials another seed's first search moved the stablest energy by a mean of 0.15 eV (each about 6% of a typical one), and at worst by 0.65 eV. In cells four times as large, 9 energies at charge +1 moved by a mean of 0.02 eV (about 1%), 16 at +2 by 0.10 eV (2%), and 10 at higher charges by 0.25 eV (5%), and at worst by 0.53 eV. About a tenth of charged sites have a potential that is centred away from the guest, and can be further off. VASP's r²SCAN, at the same structures, differed from 21 energies of solution by a mean of 0.04 eV (1.5%). A search twice as hard found a site over 0.1 eV lower for 16 of 81 charges, and ended that much higher for 3. Real films have rarer and deeper sites, and other defects, than a few small cells do, and their density may differ.", "film_alone": {"atoms_in_a_cell": {"N": 70, "Ta": 42}, "density_g_per_cm3": 10.28, "r²SCAN_permittivity_at_Γ_as_a_median_of_three_cells": {"static": 42.15, "optical": 8.98}, "gap_at_Γ_eV": {"r²SCAN": 1.71, "r²SCAN+rVV10": 1.7, "PBEsol": 1.41, "HSE06": 2.33, "DD-PBE0": 2.14}}, "definitions": "An energy of solution is that of moving one atom from its own crystal (orthorhombic (α) Ga, relaxed in each semilocal method on a dense mesh), or from the vacuum, to the lowest site found in a cell. Any electrons go to or from the middle of that method's gap. A real contact sets another Fermi level, and each eV higher adds the charge × 1 eV, so a negative energy needn't mean that the metal dissolves. A charge is the whole cell's, and needn't be the guest's oxidation state. Its images are corrected by Kumagai and Oba's scheme. Charges from 0 to +3 were tried. A learned potential relaxed over 100 starts in a cell, in its voids and its bonds, and at each charge r²SCAN relaxed the lowest few and some others. The guest replaces no atom, so a slow reaction with the film could end lower. A charge has values only if r²SCAN leaves no loose electron, hole or spin in the film in at least half of the cells, though the film's own bonds may take up or give a pair of electrons. A level under 0 or over the gap lies in a band. Two of the film's atoms count as bonded up to 0.33 Å over their covalent radii's sum, unless both are Si, Ge, B or P and they share two or more N, O or C neighbours. A bond is listed as broken or made only if their distance also changes by over 0.5 Å, and a metal's contacts with metals, Si or Ge aren't listed.", "stablest_charge_at_mid-gap": {"r²SCAN": "+3", "r²SCAN+rVV10": "+3", "PBEsol": "+3", "HSE06": "+3", "DD-PBE0": "+3"}, "its_mean_energy_of_solution_eV": {"from_its_crystal": {"r²SCAN": -1.86, "r²SCAN+rVV10": -2.09, "PBEsol": -1.84}, "from_the_free_atom": {"r²SCAN": -4.7, "r²SCAN+rVV10": -5.12, "PBEsol": -4.91, "HSE06": -4.83, "DD-PBE0": -4.5}}, "references'_moments_μB": {"the_free_atom": 1.0}, "methods_agree_on": {"the_sign_from_its_crystal": true, "the_sign_from_the_free_atom": true}, "by_charge": {"+3": {"mean_from_its_crystal_eV": {"r²SCAN": -1.86, "r²SCAN+rVV10": -2.09, "PBEsol": -1.84}, "mean_from_the_free_atom_eV": {"r²SCAN": -4.7, "r²SCAN+rVV10": -5.12, "PBEsol": -4.91, "HSE06": -4.83, "DD-PBE0": -4.5}, "r²SCAN_lowest_sites": {"cell 1": {"from_its_crystal_eV": -1.63, "charge_correction_in_that_eV": 0.42, "film's_bonds_changed": "none", "neighbours_Å": "N 1.96, N 2.00, N 2.03, N 2.13", "guest's_Bader_charge_e": 1.7, "cell's_moment_μB": 0, "atoms_within_3.6_Å_of_the_guest_xyz": "N 1.54 -0.14 -1.20; N -0.44 -1.53 1.20; N -1.53 0.89 -1.00; N 0.94 1.81 0.63; N -2.61 0.26 1.68; Ta -3.15 0.04 -0.16; Ta 2.44 1.81 -0.94; N -2.64 -1.64 -0.97; Ta -1.47 -1.11 2.90; N 2.20 -0.04 2.66; Ta -1.28 2.26 -2.31; Ta 2.67 -1.83 -1.24"}, "cell 2": {"from_its_crystal_eV": -2.09, "charge_correction_in_that_eV": 0.21, "film's_bonds_changed": {"broken": {"Ta–N": 5}, "made": {"Ta–N": 4}}, "neighbours_Å": "N 1.91, N 1.93, N 1.99, N 2.06, N 2.24", "guest's_Bader_charge_e": 1.77, "cell's_moment_μB": 0, "atoms_within_3.6_Å_of_the_guest_xyz": "N 1.66 -0.75 -0.60; N -1.65 0.54 -0.85; N 0.31 1.02 1.68; N -0.83 -1.88 -0.12; N 0.79 1.62 -1.34; N 0.91 -1.93 1.94; Ta 2.52 0.74 -1.59; Ta 1.90 -2.52 0.12; Ta -2.83 -1.45 -0.33; Ta 2.05 2.08 1.31; Ta -1.25 2.08 -2.12; Ta 0.86 -0.39 3.22; Ta -0.86 -3.01 1.41; Ta -3.06 1.51 0.48; N -2.72 0.46 2.11"}}}}, "charges_with_no_value": {"0": "In r²SCAN an electron lies in the film, away from the guest, in most or all of the cells.", "+1": "In r²SCAN an electron lies in the film, away from the guest, in most or all of the cells.", "+2": "In r²SCAN an electron lies in the film, away from the guest, in most or all of the cells."}, "run_times": ["the guest's starting places, by geometry alone, 2 runs: 10 to 12 s each on 4 vCPUs (Intel Xeon).", "relaxations with a learned potential, and not DFT, 16 runs (113 atoms): 5 to 21 s each on one shared H100.", "relaxations at each charge, in r²SCAN at the searches' cutoff, in our DFT code, 2 runs (113 atoms): 635 to 1,171 s each on 8 vCPUs (AMD EPYC, Intel Xeon).", "single points in r²SCAN, then r²SCAN+rVV10, then PBEsol, with the search for lower states, in our DFT code, 4 runs (112 to 113 atoms): 168 to 254 s each on 8 vCPUs (AMD EPYC, AMD EPYC 9755).", "single points in HSE06, then DD-PBE0, with the search for lower states, in our DFT code, 2 runs (112 atoms): 21 to 22 s each on one H200.", "single points in HSE06, then DD-PBE0, with the search for lower states, in our DFT code, 2 runs (113 atoms): 20 s each on one H100.", "relaxations of the film with the guest taken out, in r²SCAN at the searches' cutoff, in our DFT code, 2 runs (112 atoms): 138 to 192 s each on 4 vCPUs (AMD EPYC 9755, Intel Xeon).", "the free atom in r²SCAN, in our DFT code (1 atoms): 166 s on 8 vCPUs (AMD EPYC).", "the free atom in r²SCAN+rVV10, in our DFT code (1 atoms): 173 s on 8 vCPUs (AMD EPYC).", "the free atom in PBEsol, in our DFT code (1 atoms): 154 s on 8 vCPUs (AMD EPYC).", "the free atom in HSE06, in our DFT code (1 atoms): 164 s on 8 vCPUs (AMD EPYC).", "the free atom in DD-PBE0, in our DFT code (1 atoms): 594 s on 8 vCPUs (Intel Xeon).", "the guest's own crystal, relaxed in r²SCAN, in our DFT code (4 atoms): 36 s on 8 vCPUs (AMD EPYC).", "the guest's own crystal, relaxed in r²SCAN+rVV10, in our DFT code (4 atoms): 31 s on 8 vCPUs (AMD EPYC).", "the guest's own crystal, relaxed in PBEsol, in our DFT code (4 atoms): 22 s on 8 vCPUs (AMD EPYC)."]}